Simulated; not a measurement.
{"formula": "Ac2GaAlO6", "space_group": "Fm-3m", "property": "band gap", "method": {"name": "HSE06, without phonons or spin–orbit coupling, but for the values that name the coupling", "program": "dft", "known_error": "In our tests on crystals other than halides to which it gave 4 to 6 eV, HSE06 missed 14 measured band gaps by 0.4 eV on average, nearly always too narrow, and 28 edges of absorption by as much, either way."}, "notes": ["HSE06's band edges were sought on its k-mesh, at points where the ground state's bands lie at or near their edges, and where its own levels pointed to a narrower gap. So a place that symmetry doesn't fix is usually taken from those bands, and is only rough.", "The change that spin–orbit coupling makes to the gap is from HSE06 made self-consistent with it.", "Coordinates of k are in the reciprocal axes of the conventional cell."], "values": {"band_gap_eV": 5.54, "gap_type": "indirect", "valence_top_at": "near k = (0.33, 0.33, 0)", "conduction_bottom_at": "Γ", "least_direct_gap_eV": 5.58, "least_direct_gap_at": "Γ", "band_gap_with_spin_orbit_eV": 5.43, "gap_type_with_spin_orbit": "direct, or nearly so", "least_direct_gap_with_spin_orbit_eV": 5.43}, "structure": {"cell": {"a": 7.803}, "sites": [["Ga", "4a", 0, 0, 0], ["Al", "4b", 0.5, 0.5, 0.5], ["Ac", "8c", 0.25, 0.25, 0.25], ["O", "24e", 0.2544, 0, 0]], "relaxed_in": "r²SCAN", "starting_structure": "a calculated one from the Alexandria database"}, "ground_state": {"method": "r²SCAN", "program": "dft", "energy_above_hull_meV_per_atom": 0, "band_gap_eV": 4.69, "band_gap_with_spin_orbit_eV": 4.6, "magnetic_order": "none"}, "run_times": {"this_property": ["HSE06 single point with band energies, 2 runs (10 atoms, bands at 1 k-point): 4 s (3×3×3 k-mesh) and 16 s (4×4×4 k-mesh) on 16 vCPUs.", "HSE06+SOC single point with band energies (10 atoms, 3×3×3 k-mesh, bands at 1 k-point): 90 s on 32 vCPUs (Intel Xeon).", "Together these used 53 vCPU-minutes."]}}